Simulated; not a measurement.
{"step": "SiH2I2* → SiHI2* + H*", "covered_by": "CO*, 6 in the cell, or 6.2 a nm²", "face": "CsCl-type RuSi(110)", "about": "Part of a network of reactions for the thermal atomic layer deposition of RuSi on itself. The slab was cut from the crystal at rev-vdW-DF2's lattice (a = 2.931 Å), and is 6.3 Å thick, with its lowest 50% of atoms held and Ru and Si outermost. In rev-vdW-DF2 it had the lowest surface energy of 8 endings of 5 low-index faces that aren't polar, each in its smallest cell, at chemical potentials midway between those of the film's equilibria with its two neighbouring solids. In rev-vdW-DF2's tests of this slab with Cl, CO and an adatom, a finer k-mesh than the energies' moved an energy of adsorption by up to 0.03 eV (1.5%), a wider cell (where the site was the same) by 0.02 eV (1.1%), and more held layers by 0.04 eV (2.2%), where the percentages are of those energies' mean size. The film is taken to be this form of the crystal, though it may grow in another, or be amorphous.", "method": "Plane-wave PAW DFT in our DFT code. rev-vdW-DF2 made the structures and vibrations, from starts that learned potentials proposed, and r²SCAN+rVV10, optB88-vdW and RPBE are single points on those structures. optB88-vdW is close kin to rev-vdW-DF2, so their agreement shows little. RPBE has no dispersion, so it binds large fragments too weakly, to the slab and to each other. A star marks what is adsorbed. Energies are electronic, with no zero-point energy unless they say so. PET-MAD ran with D3 dispersion. The slab is Ru32Si32, with its lowest 32 atoms held, in a cell of 0.97 nm² by 22.5 Å, with a dipole correction. Its k-mesh is 2×2 shifted for structures and 3×3 for energies, which are extrapolated from a Gaussian smearing of 0.2 eV. Each energy had a search for lower electronic states. rev-vdW-DF2's also tested for a magnet, and the other methods have spin only where it found one. In a bond or a structure the slab's atoms are marked (s) and the layer's (l), and z is from the slab's highest atom under the layer alone. Atoms count as bonded within 1.22 times the sum of their covalent radii plus 0.1 Å, and hollows of different stacking aren't told apart. Wavenumbers are with the slab held still, so by the reduced mass the stretch of a bond to one of its atoms is too low, by up to about half where that atom is much the lighter. The layer is held still too, so the stretch of a heavy atom's bond to one of its light atoms can be several times too low. The layer's copies are spectators, and whatever the equation names is added to them. Every structure has that same count, which stay whole on the slab but are arranged anew, and its energy is taken against the layer alone, as its own search arranged it, which needn't be the lowest way. What is added can squeeze the spectators into the rest of a small cell, which can cost more than on a wide face at this coverage. Only a metal atom that is added, bare or in a complex, may bond to spectators, and not if one of its ligands is their like. Any other bond to one counts as another species, and so as another step. Whether such a layer would form, or last at a process's temperature, isn't tested here. Each reactant and product is at its lowest found, in a cell of its own with the whole layer. But SiH2I2* was sought by landing the free molecule, so a lower form may lie behind a barrier. A path may pass through such a form, and the values still count from the given one.", "the_layer_alone_in_rev-vdW-DF2": {"copies_by_their_bonds": {"C to 1 Ru": 6}}, "search": "The learned potential PET-MAD began 18 scans and 40 guesses with the bonds half made, tried tops in 80 further arrangements of the spectators, and refined the lowest. DFT tried 2 of its lowest paths, and a lower one may exist. Moves between sites, of the spectators too, are taken to be faster than the step.", "known_errors": ["Against 15 barriers of small molecules on Ru, Rh, Ir and NiAl, derived from measurements (three are those of functionals that match molecular beams, one of them RPBE), the mean absolute error was 0.41 eV (46% of the mean size) in rev-vdW-DF2, 0.50 (55%) in r²SCAN+rVV10, 0.35 (39%) in optB88-vdW and 0.16 (18%) in RPBE. On average rev-vdW-DF2 put the 7 from the gas 0.56 eV (77%) too low, the 5 splittings on the surface 0.29 eV (31%) too low and the 3 recombinations 0.28 eV (22%) too high. In rev-vdW-DF2, 29 differences between them of over 0.2 eV (0.87 on average) were 58% off, and 86% had the right sign. So rev-vdW-DF2 missed our pass mark (0.2 eV and 25%, with differences under 50% off and 85% right in sign). RPBE met it. Trends between faces are barely tested. No measured case had a halogen, a precursor or a large ligand, or was on Mo or a silicide.", "That check is of clean faces. Among spectators only two values were checked, water's binding among O on Ru and CO's barrier to burning among O on Rh (with 0.44 of a layer, against the measured 0.5), and the mean absolute error was 0.18 eV (20% of the mean size) in rev-vdW-DF2, 0.33 (37%) in r²SCAN+rVV10, 0.18 (21%) in optB88-vdW and 0.27 (30%) in RPBE. These are too few for a pass.", "A lower arrangement may exist. A fragment that is no step's reactant has seldom had such a start.", "Of 161 random states and tops on covered faces, a search twice as long from another seed found one lower by over 0.1 eV for 29 (18%), by 1.12 eV at most, and only a higher one for 25. It found one for 1 of the 2 that had none.", "In 14 random cases with no spin in the narrower cells, VASP's r²SCAN+rVV10 gave the saddles' heights over their two ends within 0.008 eV of this program's on average (1.0% of their mean size), and 0.04 eV at worst."], "outcome": "The top is a saddle that was converged on DFT's forces, with a negative curvature along its mode. DFT relaxations from its two sides gave the structures before and after it. Those could stop at 0.05 eV/Å, so either may be a shelf and no true minimum.", "top_above_the_reactants_eV": {"covered": {"rev-vdW-DF2": 0.54, "r²SCAN+rVV10": 0.54, "optB88-vdW": 0.52, "RPBE": 0.56, "range": "0.04 eV, 7% of their mean size (0.02 eV without RPBE)"}, "clean": {"rev-vdW-DF2": 0.24, "r²SCAN+rVV10": 0.28, "optB88-vdW": 0.27, "RPBE": 0.31}}, "top_above_the_free_molecule_eV": {"covered": {"rev-vdW-DF2": -0.53, "r²SCAN+rVV10": -0.72, "optB88-vdW": -0.43, "RPBE": 1.26, "range": "1.98 eV, 269% of their mean size (0.29 eV without RPBE)", "signs": "differ, but only by RPBE's"}, "clean": {"rev-vdW-DF2": -1.64, "r²SCAN+rVV10": -1.81, "optB88-vdW": -1.46, "RPBE": -0.49}}, "top_above_the_products_eV": {"covered": {"rev-vdW-DF2": 1.02, "r²SCAN+rVV10": 1.13, "optB88-vdW": 1.06, "RPBE": 0.86, "range": "0.27 eV, 27% of their mean size (0.11 eV without RPBE)"}, "clean": {"rev-vdW-DF2": 0.75, "r²SCAN+rVV10": 0.71, "optB88-vdW": 0.81, "RPBE": 0.53}}, "reaction_energy_eV": {"covered": {"rev-vdW-DF2": -0.48, "r²SCAN+rVV10": -0.6, "optB88-vdW": -0.54, "RPBE": -0.3, "range": "0.30 eV, 62% of their mean size (0.12 eV without RPBE)", "signs": "agree"}, "clean": {"rev-vdW-DF2": -0.5, "r²SCAN+rVV10": -0.43, "optB88-vdW": -0.54, "RPBE": -0.22}}, "rise_of_the_top_from_the_clean_face_eV": {"rev-vdW-DF2": 1.11, "r²SCAN+rVV10": 1.08, "optB88-vdW": 1.03, "RPBE": 1.75, "range": "0.72 eV, 58% of their mean size (0.08 eV without RPBE)", "signs": "agree"}, "entrance": "PET-MAD pressed the molecule through the layer onto the slab and lifted it off in several ways, and DFT relaxed only the highest point of the lowest one or two, with the height of its centre held and springs that keep its bonds from stretching far, which can raise it. A point whose layer then moved by over 0.8 Å is passed over, so the easiest way in may be lower. It lay 6.6 Å from the slab, and at -0.09 eV against the free molecule in rev-vdW-DF2. So no clear barrier over the gas was seen, but the potential may hide one further in.", "rates": {"about": "By transition-state theory, at kT/h over the highest in free energy of the top and the two sides, with no tunnelling, diffusion or count of equivalent paths. Where two fragments meet, a constant is per site, and is to be multiplied by both coverages. The adsorbate's atoms vibrate harmonically on a rigid slab, with imaginary modes and those under 50 cm⁻¹ raised to that, which understates the entropy of what is loosely bound. They leave out the layer's own vibrations and the entropy of its arrangements.", "°C": [200, 300, 400], "forward": {"rev-vdW-DF2_zero_point_change_to_the_top_eV": -0.02, "rev-vdW-DF2_prefactor_over_the_top_at_300_°C_per_s": "6.4e+12", "log10_rate_constant_per_s": {"rev-vdW-DF2": [7.3, 8.2, 8.9], "r²SCAN+rVV10": [7.3, 8.3, 9.0], "optB88-vdW": [7.5, 8.4, 9.1], "RPBE": [7.0, 8.1, 8.8], "range": [0.5, 0.3, 0.3], "range_without_RPBE": [0.2, 0.2, 0.2]}}, "backward": {"rev-vdW-DF2_zero_point_change_to_the_top_eV": -0.04, "rev-vdW-DF2_prefactor_over_the_top_at_300_°C_per_s": "4.9e+12", "log10_rate_constant_per_s": {"rev-vdW-DF2": [2.2, 4.0, 5.3], "r²SCAN+rVV10": [1.0, 3.1, 4.5], "optB88-vdW": [1.8, 3.7, 5.0], "RPBE": [3.9, 5.5, 6.6], "range": [2.9, 2.4, 2.1], "range_without_RPBE": [1.2, 0.9, 0.8]}}, "from_the_gas": {"about": "Of an ideal gas that is trapped at every collision, and then either leaves or takes this step, on 15 sites a nm². It assumes a free way to where the path begins, which may be a ready hole in the layer, so the real chance may be orders of magnitude lower.", "collisions_per_site_and_s_at_10_Pa": [4800.0, 4400.0, 4000.0], "log10_chance_per_collision_if_the_way_in_is_free": {"rev-vdW-DF2": [0.0, -0.3, -0.6], "r²SCAN+rVV10": [0.0, 0.0, 0.0], "optB88-vdW": [-0.4, -0.9, -1.3], "RPBE": [-18.1, -15.7, -13.9], "range": [18.1, 15.7, 13.9], "range_without_RPBE": [0.4, 0.9, 1.3]}}}, "in_rev-vdW-DF2": {"apart": {"SiH2I2*": "Si to 2 Ru; H to 1 Ru (×2)", "H*": "H to 1 Ru", "SiHI2*": "I to 1 Ru; Si to 1 Ru"}, "along_the_path": {"before": {"eV_against_the_top_on_the_structures_mesh": -0.48, "parting_Si2–H4_Å": 1.75, "bonded": "Si to 2 Ru; H to 1 Ru (×2)"}, "top": {"eV_against_the_top_on_the_structures_mesh": 0.0, "parting_Si2–H4_Å": 3.28, "bonded": "Si to 2 Ru; H to 1 Ru; H to 1 Ru and 1 Si"}, "after": {"eV_against_the_top_on_the_structures_mesh": -0.17, "parting_Si2–H4_Å": 4.29, "bonded": "Si to 2 Ru; H to 1 Ru (×2)"}}, "at_the_top": {"bonds_to_the_slab_Å": {"Si2–Ru(s)": [2.38, 2.67], "H3–Ru(s)": [1.79], "H4–Si(s)": [1.72], "H4–Ru(s)": [1.73]}, "own_bonds_Å": {"I1–Si2": 2.49, "Si2–H3": 1.66, "Si2–I5": 2.49}, "bader_charge_e": -0.32, "bader_charges_e": {"I1": -0.41, "Si2": 1.35, "H3": -0.49, "H4": -0.36, "I5": -0.41}, "work_function_eV": {"the_layer_alone": 5.67, "with_it": 5.48}, "wavenumbers_cm-1": "383i 26 34 51 70 74 118 222 341 387 475 1069 1245 1413 1442", "to_the_nearest_spectators_Å": ["H4–C(l) 2.15", "H3–C(l) 2.78", "I5–O(l) 3.47"], "structure_Å": "I1 0.00 0.00 3.55; Si2 -1.57 1.06 1.94; H3 -0.70 2.45 1.66; H4 -4.10 -0.80 0.99; I5 -3.24 1.95 3.55; Ru(s) -0.62 2.47 -0.13; Ru(s) -2.23 0.15 -0.16; Si(s) -4.93 0.12 -0.20; Ru(s) -3.96 -2.29 0.13; C(l) -3.71 -2.67 1.97; C(l) 0.93 4.68 1.89; O(l) -4.45 5.15 2.98"}}, "notes": ["On the clean face, the saddle's mode hardly changes the reacting Si–H distance, so it's mainly another motion, such as a turn, a slide or an approach to the slab.", "In RPBE the reactant lies above the free molecule at this structure, so barriers and rates from that state mean little there."], "doubts": ["Some of these results are doubtful; see the notes after them."], "notes_on_the_results": {"doubts": ["On PET-MAD 7 of 56 starts of SiH2I2* broke up, so it may split where it reaches the slab, as most of those starts put it in a ready hole in the layer. Its state is only the lowest that stayed whole.", "On PET-MAD 80 of 112 starts of SiH2I2* on the clean face broke up, so it may split as it lands. Its state is only the lowest that stayed whole."]}, "run_times": ["a search for a fragment's layers with the learned potential PET-MAD (92 atoms): 1,372 s on 16 vCPUs (AMD EPYC).", "anneals by molecular dynamics, and relaxations with a learned potential, and not DFT (76 atoms): 104 s on one shared H100.", "relaxations with a learned potential, and not DFT (76 atoms): 1 s on one shared H100.", "rev-vdW-DF2 relaxation of a slab in our DFT code, 5 runs (76 atoms): 76 to 198 s each on 16 vCPUs (AMD EPYC, Intel Xeon).", "rev-vdW-DF2 single point on a slab in our DFT code, with a search for lower electronic states, 3 runs (76 to 81 atoms): 23 to 248 s each on 16 vCPUs (AMD EPYC, Intel Xeon).", "a search for a fragment's poses with the learned potential PET-MAD (69 atoms): 579 s on 16 vCPUs (Intel Xeon).", "a search for a step's saddles with the learned potential PET-MAD, 2 runs (69 to 81 atoms): 486 to 1,126 s each on 16 vCPUs (AMD EPYC).", "a search for a fragment's poses among spectators with the learned potential PET-MAD (81 atoms): 776 s on 16 vCPUs (Intel Xeon).", "rev-vdW-DF2 search for a saddle and its ends in our DFT code, with the learned potential PET-MAD choosing the steps (81 atoms): 1,356 s on 16 vCPUs (AMD EPYC).", "r²SCAN+rVV10 single point on a slab in our DFT code, with a search for lower electronic states, 2 runs (76 to 81 atoms): 99 to 113 s each on 16 vCPUs (AMD EPYC).", "optB88-vdW single point on a slab in our DFT code, with a search for lower electronic states, 2 runs (76 to 81 atoms): 42 to 90 s each on 16 vCPUs (AMD EPYC, Intel Xeon).", "RPBE single point on a slab in our DFT code, with a search for lower electronic states, 2 runs (76 to 81 atoms): 26 to 30 s each on 16 vCPUs (AMD EPYC).", "rev-vdW-DF2 force constants of an adsorbate by finite differences in our DFT code (81 atoms): 463 s on 16 vCPUs (Intel Xeon)."]}